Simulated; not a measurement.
{"formula": "TlGeBr2Cl", "space_group": "Cm", "property": "refractive index and optical absorption", "method": {"name": "r²SCAN+rVV10 by independent particles, moved to HSE06's gap, without excitons, local fields, phonons or spin–orbit coupling", "program": "dft", "known_error": "In our tests on 54 crystals with direct gaps over 1.2 eV, it missed the refractive index measured below the gap by 3% on average, while Abbe numbers were about a quarter too high, and absorption near the edge was often only half the measured."}, "notes": ["Local fields would lower the index and the absorption most for light polarised perpendicular to its layers. In our tests on four layered semiconductors, that index less the one within the layers was 0.2 to 0.6 too high, so a large birefringence may be half the real one, and a small one many times too small or of the wrong sign. If p, d or f levels of Tl form a band edge, spin–orbit coupling mixes them, which can shrink the spread between polarisations.", "The onsets share the error of HSE06's gap. In our tests on 150 semiconductors to which it gave 1 to 4 eV, HSE06 missed the measured gap by 0.3 eV on average, and was up to about 1 eV too narrow in ionic ones.", "If this is a halide perovskite, its gap with the coupling is far too narrow: in our tests by 0.5 eV with germanium, and in static cubic cells by 1.1 to 2.1 with tin and 1.5 with lead.", "Coordinates of k are in the reciprocal axes of the conventional cell.", "The remaining notes are on the crystal's structure and ground state.", "Without spin–orbit coupling, the gap in r²SCAN+rVV10 of a halide of Tl or Pb is typically about 10% too narrow."], "caution": "Some of these results are doubtful; see the notes after them.", "values": {"refractive_index_at_long_wavelengths": 2.38, "electronic_permittivity": 5.69, "refractive_index_at_589_nm": 2.64, "refractive_index_at_589_nm_by_polarisation": {"perpendicular to the ab plane": 2.39, "along a": 2.76, "along b": 2.77}, "birefringence_at_long_wavelengths": 0.304, "birefringence_at_589_nm": 0.38, "abbe_number": null, "onset_of_direct_absorption_at_1_per_μm_eV": 1.44, "onset_above_band_gap_eV": 0.07, "onset_of_direct_absorption_at_10_per_μm_eV": 2.46, "direct_absorption_at_589_nm_per_μm": 6.3, "efficiency_of_an_ideal_solar_cell_0.5_μm_thick_by_direct_absorption_percent": 30.8}, "structure": {"cell": {"a": 8.033, "b": 7.645, "c": 5.286, "beta": 95.76}, "sites": [["Tl", "2a", 0, 0, 0], ["Ge", "2a", 0.4409, 0, 0.5374], ["Br", "4b", 0.1598, 0.253, 0.571], ["Cl", "2a", 0.4026, 0, 0.0921]], "relaxed_in": "r²SCAN+rVV10", "starting_structure": "a calculated one, made by putting other elements into a structure from the Materials Project or the Crystallography Open Database and relaxing it with the learned potential PET-OMat"}, "ground_state": {"method": "r²SCAN+rVV10", "program": "dft", "energy_above_hull_meV_per_atom": 46, "magnetic_order": "none"}, "notes_on_the_results": {"notes": ["Every transition is moved up by 0.34 eV, which makes the least direct gap 1.37 eV, as in HSE06. That is also its band gap.", "The transition across r²SCAN+rVV10's least direct gap, at the zone-boundary point k = (1, 0, −0.5), is allowed: its Kane energy 2|p|²/m is 3.60 eV, as a mean over polarisations. Another strong transition lies only 0.12 eV higher, and isn't counted.", "Some polarisation reaches 1 per μm at 1.38 eV, and at 2.05 eV all of them do, a spread of 0.67 eV. The first polarisation lies at 4° from a and the last perpendicular to the ab plane, 87° apart.", "Up to 8 eV, the mean ε₂, smoothed by 0.1 eV, has peaks of 4.1 at 4.1 eV and 7.7 at 6.4 eV.", "Light of 589 nm lies above the direct gap, so the index there is the real part of a complex one, which we haven't tested and which can change fast with the wavelength. The mean index rises by 0.0632 from 656 to 486 nm, for an Abbe number of 26.0, which doesn't count, since the crystal absorbs at or near those wavelengths.", "Sunlight (AM1.5G) offers 34.1 mA/cm² above the band gap of 1.37 eV, of which a film 500 nm thick on a mirror, with no reflection at its front, absorbs 31.4. With only the radiative loss of a perfect absorber with that gap, a film's efficiency would be 30.8%.", "Spin–orbit coupling, which is left out, narrows the least direct gap by 0.05 eV, and may move the onsets by as much.", "The remaining notes are on the crystal's structure and ground state.", "The crystal's relaxation moved far from the starting structure."]}, "run_times": {"this_property": ["HSE06 single point with band energies (5 atoms, 108 k-points, bands at 1 k-point): 9 s on 16 vCPUs (AMD EPYC).", "r²SCAN+rVV10 single point with independent-particle optics (5 atoms, 108 k-points, 53 bands, k·p interpolation between the k-points): 19 s on 4 vCPUs (AMD EPYC).", "r²SCAN+rVV10 single point with independent-particle optics (5 atoms, 108 k-points, 1 k-point for the optics, 9 empty bands): 12 s on 4 vCPUs (AMD EPYC).", "Together these used 4.5 vCPU-minutes."]}}